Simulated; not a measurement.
{"step": "SiHCH3* → CH3* + SiH*", "face": "hexagonal MoSi₂(10-11)", "about": "Part of a network of reactions for the thermal atomic layer deposition of MoSi2 on itself. The slab was cut from the crystal at rev-vdW-DF2's lattice (a = 4.612, c = 6.600 Å), and is 6.8 Å thick, with its lowest 45% of atoms held and Si outermost. In rev-vdW-DF2 it had the lowest surface energy, by only 0.7%, of 24 endings of 6 low-index faces that aren't polar, each in its smallest cell, at chemical potentials midway between those of the film's equilibria with its two neighbouring solids. In rev-vdW-DF2's tests of this slab with Cl, CO and an adatom, a finer k-mesh than the energies' moved an energy of adsorption by up to 0.02 eV (1.5%), a wider cell (where the site was the same) by 0.02 eV (1.3%), and more held layers by 0.03 eV (2.0%), where the percentages are of those energies' mean size. The solid MoSi2 of a cycle's reactions is the usual form, against which this one's static energy is +0.028 eV an atom in rev-vdW-DF2. The film is taken to be this form of the crystal, though it may grow in another, or be amorphous.", "method": "Plane-wave PAW DFT in our DFT code. rev-vdW-DF2 made the structures and vibrations, from starts that learned potentials proposed, and r²SCAN+rVV10, optB88-vdW and RPBE are single points on those structures. optB88-vdW is close kin to rev-vdW-DF2, so their agreement shows little, and RPBE has no dispersion, so it binds large fragments too weakly. A star marks what is adsorbed. Each fragment is alone in its cell on a clean face, where a film that grows is crowded and rough. Energies are electronic, with no zero-point energy unless they say so. The slab is Mo18Si42, with its lowest 27 atoms held, in a cell of 1.07 nm² by 22.5 Å, with a dipole correction. Its k-mesh is 2×2 shifted for structures and 3×3 for energies, which are extrapolated from a Gaussian smearing of 0.2 eV. Each energy had a search for lower electronic states. rev-vdW-DF2's also tested for a magnet, and the other methods have spin only where it found one. Wavenumbers are with the slab held still, so by the reduced mass the stretch of a bond to one of its atoms is too low, by up to about half where that atom is much the lighter. Reactants and products are each at their lowest found, and apart, from runs that aren't among those timed here. Atoms count as bonded within 1.22 times the sum of their covalent radii plus 0.1 Å, and hollows of different stacking aren't told apart.", "search": "The learned potential PET-MAD began 18 scans and 40 guesses with the bonds half made, and refined the lowest, which it also tried at 24 other places. Another learned potential climbed from 32 copies of the lowest tops. DFT tried 4 of the lowest paths, and a lower one may exist. Moves between sites and conformers are taken to be faster than the step. One calculator jumped between all these structures, which is the likely cause of any warning on its trajectory's energy.", "known_errors": ["Against 15 barriers of small molecules on Ru, Rh, Ir and NiAl, derived from measurements (three are those of functionals that match molecular beams, one of them RPBE), the mean absolute error was 0.41 eV (46% of the mean size) in rev-vdW-DF2, 0.50 (55%) in r²SCAN+rVV10, 0.35 (39%) in optB88-vdW and 0.16 (18%) in RPBE. On average rev-vdW-DF2 put the 7 from the gas 0.56 eV (77%) too low, the 5 splittings on the surface 0.29 eV (31%) too low and the 3 recombinations 0.28 eV (22%) too high. In rev-vdW-DF2, 29 differences between them of over 0.2 eV (0.87 on average) were 58% off, and 86% had the right sign. So rev-vdW-DF2 missed our pass mark (0.2 eV and 25%, with differences under 50% off and 85% right in sign). RPBE met it. Trends between faces are barely tested. No measured case had a halogen, a precursor or a large ligand, or was on Mo or a silicide.", "A random 162 steps were searched again on PET-MAD alone, about three times as hard and from another seed. In rev-vdW-DF2 its top was over 0.1 eV lower (about 14% of a typical barrier) in 24, and that much higher in 11. Only 10 of the lower ones were converged saddles that lead to the products, and those were at most 0.5 eV lower.", "As a test of the program alone, VASP made r²SCAN+rVV10 single points on the same structures for 1099 steps of smaller fragments without spin. Its barriers differed from our DFT code's by a mean 0.004 eV (0.6% of their mean size), and by at most 0.03."], "outcome": "The top is a saddle that was converged on DFT's forces, with a negative curvature along its mode. DFT relaxations from its two sides gave the structures before and after it. Those could stop at 0.05 eV/Å, so either may be a shelf and no true minimum.", "top_above_the_reactants_eV": {"rev-vdW-DF2": 1.11, "r²SCAN+rVV10": 1.11, "optB88-vdW": 1.05, "RPBE": 1.18, "range": "0.13 eV, 12% of their mean size (0.06 eV without RPBE)"}, "reaction_energy_eV": {"rev-vdW-DF2": -0.22, "r²SCAN+rVV10": -0.29, "optB88-vdW": -0.22, "RPBE": -0.23, "range": "0.07 eV, 29% of their mean size (0.07 eV without RPBE)", "signs": "agree"}, "rates": {"about": "By transition-state theory, at kT/h over the highest in free energy of the top and the two sides, with no tunnelling, diffusion or count of equivalent paths. Where two fragments meet, a constant is per site, and is to be multiplied by both coverages. The adsorbate's atoms vibrate harmonically on a rigid slab, with imaginary modes and those under 50 cm⁻¹ raised to that, which understates the entropy of what is loosely bound.", "°C": [200, 300, 400], "forward": {"rev-vdW-DF2_zero_point_change_to_the_top_eV": 0.0, "rev-vdW-DF2_prefactor_over_the_top_at_300_°C_per_s": "2.6e+12", "log10_rate_constant_per_s": {"rev-vdW-DF2": [0.6, 2.7, 4.2], "r²SCAN+rVV10": [0.5, 2.6, 4.1], "optB88-vdW": [1.2, 3.2, 4.6], "RPBE": [-0.1, 2.1, 3.6], "range": [1.3, 1.1, 1.0], "range_without_RPBE": [0.7, 0.6, 0.5]}}, "backward": {"rev-vdW-DF2_zero_point_change_to_the_top_eV": -0.02, "rev-vdW-DF2_prefactor_over_the_top_at_300_°C_per_s": "3.6e+12", "log10_rate_constant_per_s": {"rev-vdW-DF2": [-1.3, 1.1, 2.8], "r²SCAN+rVV10": [-2.2, 0.4, 2.2], "optB88-vdW": [-0.8, 1.5, 3.2], "RPBE": [-2.2, 0.4, 2.2], "range": [1.4, 1.1, 1.0], "range_without_RPBE": [1.4, 1.1, 1.0]}}}, "in_rev-vdW-DF2": {"apart": {"SiHCH3*": "Si to 2 Mo and 2 Si; H to 1 Mo", "CH3*": "C to 1 Si", "SiH*": "Si to 2 Mo and 3 Si"}, "along_the_path": {"before": {"eV_against_the_top_on_the_structures_mesh": -1.01, "parting_C1–Si5_Å": 1.89, "bonded": "Si to 1 Mo and 1 Si"}, "top": {"eV_against_the_top_on_the_structures_mesh": 0.0, "parting_C1–Si5_Å": 2.2, "bonded": "C to 1 Si; Si to 1 Mo and 2 Si"}, "after": {"eV_against_the_top_on_the_structures_mesh": -0.89, "parting_C1–Si5_Å": 3.91, "bonded": "C to 1 Si; Si to 1 Mo and 3 Si"}}, "at_the_top": {"bonds_to_the_slab_Å": {"C1–Si(s)": [2.18], "Si5–Si(s)": [2.36, 2.54], "Si5–Mo(s)": [2.42]}, "own_bonds_Å": {"C1–H2": 1.1, "C1–H3": 1.1, "C1–H4": 1.1, "C1–Si5": 2.2, "Si5–H6": 1.49}, "bader_charge_e": -0.22, "bader_charges_e": {"C1": -0.75, "H2": 0.06, "H3": 0.04, "H4": 0.08, "Si5": 0.97, "H6": -0.61}, "work_function_eV": {"clean": 5.07, "with_it": 4.49}, "d_band_centre_of_the_bonded_atoms_when_clean_eV": -0.1, "largest_move_of_a_slab_atom_Å": 0.51, "wavenumbers_cm-1": "220i 80 141 195 254 332 369 514 595 693 740 1192 1359 1369 2123 2911 2958 3022", "structure_Å": "C1 0.00 0.00 1.61; H2 0.16 1.00 2.05; H3 -0.38 -0.71 2.36; H4 1.02 -0.34 1.37; Si5 -2.00 0.68 1.02; H6 -2.46 0.54 2.43; Si(s) -0.32 -0.47 -0.49; Mo(s) -2.73 0.18 -1.23; Si(s) -1.54 2.83 0.16"}}, "run_times": ["a search for a fragment's poses with the learned potential PET-MAD (66 atoms): 124 s on 16 vCPUs (AMD EPYC).", "a search for a step's saddles with the learned potential PET-MAD (66 atoms): 794 s on 16 vCPUs (Intel Xeon).", "rev-vdW-DF2 search for a saddle and its ends in our DFT code, with the learned potential PET-MAD choosing the steps, 2 runs (66 atoms): 435 to 715 s each on 16 vCPUs (AMD EPYC).", "rev-vdW-DF2 relaxation of a slab in our DFT code (60 atoms): 35 s on 16 vCPUs (Intel Xeon).", "rev-vdW-DF2 single point on a slab in our DFT code, with a search for lower electronic states, 3 runs (60 to 66 atoms): 17 to 202 s each on 16 vCPUs (AMD EPYC).", "r²SCAN+rVV10 single point on a slab in our DFT code, with a search for lower electronic states, 2 runs (60 to 66 atoms): 61 to 172 s each on 16 vCPUs (AMD EPYC, Intel Xeon).", "optB88-vdW single point on a slab in our DFT code, with a search for lower electronic states, 2 runs (60 to 66 atoms): 30 to 101 s each on 16 vCPUs (Intel Xeon).", "RPBE single point on a slab in our DFT code, with a search for lower electronic states, 2 runs (60 to 66 atoms): 34 to 109 s each on 16 vCPUs (Intel Xeon).", "searches for saddles and their ends with a learned potential, and not DFT (66 atoms): 22 s on one shared H100.", "rev-vdW-DF2 force constants of an adsorbate by finite differences in our DFT code (66 atoms): 652 s on 16 vCPUs (Intel Xeon)."]}